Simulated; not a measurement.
{"formula": "Tl5US5", "space_group": "C2/m", "property": "effective masses", "method": {"name": "r²SCAN+rVV10 without spin–orbit coupling or phonons, as the bare bands' conductivity masses, averaged over each edge's carriers at 300 K", "program": "The DFT code and BoltzTraP2 26.3.1"}, "notes": ["A carrier's mass is the harmonic mean over directions.", "The distance to the next band is the least at one k-point, among the states within 0.1 eV of the edge.", "The masses are averaged over magnetic domains.", "The moments are held in their order, which a real crystal may have lost at 300 K. Another order, even of nearly the same energy, can halve or double a heavy mass.", "Values are capped at 50 mₑ. A heavier mass is only rough, and the interpolation's noise can make it far too light.", "In reality an actinide's 5f bands are much changed by spin–orbit coupling and by correlation, which are left out, so the figures for any edge that is made of them are only a rough guide.", "The remaining notes are on the crystal's structure and ground state.", "A partly filled 5f shell has several states in r²SCAN, and a calculation can end in one that is up to 0.1 eV per atom above the lowest, with another gap and another ranking of the magnetic orders.", "The ground state's moments on uranium are the spins alone, without the orbital moments that spin–orbit coupling brings. The real moments on uranium, and their order, may be quite different, or they may vanish.", "r²SCAN puts the filled 5f levels of uranium too high and the empty ones too low, so the real gap may be much wider than r²SCAN's.", "With spin–orbit coupling a gap in r²SCAN+rVV10 is usually too narrow, so it needn't be nearer the real one than the gap without.", "r²SCAN+rVV10 can choose the wrong magnetic order, or give one to a crystal that really has none."], "caution": "Some of these results are doubtful; see the notes after them.", "structure": {"cell": {"a": 13.649, "b": 5.704, "c": 8.885, "beta": 114.55}, "sites": [["Tl", "2a", 0, 0, 0], ["Tl", "4i", 0.2932, 0, 0.1955], ["Tl", "4i", 0.3581, 0, 0.7095], ["U", "2c", 0, 0, 0.5], ["S", "2d", 0, 0.5, 0.5], ["S", "4i", 0.1353, 0, 0.8013], ["S", "4i", 0.1579, 0, 0.4095]], "relaxed_in": "r²SCAN+rVV10", "starting_structure": "a calculated one from the Alexandria database"}, "values": {"electron_mass_mₑ": 3.7, "electron_masses_by_direction_mₑ": {"along b": 1.5, "along a": 8.4, "normal to the ab plane": 32}, "electron_density_of_states_mass_mₑ": 4.7, "effective_density_of_conduction_states_at_300_K_per_cm3": 2.5e+20, "distance_to_the_next_conduction_band_of_its_spin_eV": 0.09, "hole_mass_mₑ": 45, "hole_masses_by_direction_mₑ": {"along b": 22, "normal to the ab plane": "over 50", "along a": "over 50"}, "hole_density_of_states_mass_mₑ": 15, "effective_density_of_valence_states_at_300_K_per_cm3": 1.4e+21, "distance_to_the_next_valence_band_of_its_spin_eV": 0.02}, "ground_state": {"method": "r²SCAN+rVV10", "program": "dft", "energy_above_hull_meV_per_atom": 52, "magnetic_order": "antiferromagnetic"}, "notes_on_the_results": {"notes": ["Holes: 22.1 mₑ along b, 64 normal to the ab plane and 170 along a, with a harmonic mean of 44.9. Their density-of-states mass, with all bands and valleys, is 14.5 mₑ. At the edge's own wavevector, the next band of its spin lies 0.07 eV lower. Among the states within 0.1 eV of the edge, that vertical distance falls to about 0.02 eV.", "The magnetic cell is twice as large as the crystal's primitive cell. That folds the bands, so the next band can be the same one, brought from another wavevector."], "on_the_method": {"known_error": "We have no test on magnets or on bands as narrow as its electrons' and holes', whose masses depend strongly on the functional, and whose real carriers often hop as small polarons."}}, "run_times": {"this_property": ["r²SCAN+rVV10 single point with band energies, 5 runs (22 atoms, 72 k-points, spin-polarised): from 61 s (bands at 50 k-points) to 3.5 min (bands at 267 k-points) on 16 vCPUs (Intel Xeon), summing to 14 min.", "BoltzTraP2, band interpolation and Boltzmann transport (22 atoms, 22 bands, 573 irreducible k-points): 6 s on 4 vCPUs (AMD EPYC).", "Together these used 3.7 vCPU-hours."]}}